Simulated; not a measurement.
{"formula": "La2TiPt4Sn3", "space_group": "P-4m2", "property": "electric field gradients and quadrupole couplings", "method": {"name": "r²SCAN", "program": "dft", "known_error": "These runs use the DFT code's usual PAW data, as the ground state did."}, "notes": ["The gradients are for atoms at rest. Vzz is the tensor's principal value of largest size. A coupling is the size of eQVzz/h, for the isotope's tabulated quadrupole moment Q (Stone, IAEA, INDC(NDS)-0833, 2021). A site's number counts its element's sites in the structure's order.", "Spin–orbit coupling is left out, which can move the gradients at and beside Pt and Sn. In our tests it moved some heavy elements' by next to nothing, and Bi's in Bi₂Se₃ by over half.", "The gradients are those of the magnetic state, whose order, uneven filling of the orbitals or slight distortion can give a site a gradient or an asymmetry that the structure's symmetry forbids. Where it makes a site's atoms differ, the largest is given. An NQR line leaves out the hyperfine field of that order, which would split it.", "The remaining notes are on the crystal's structure and ground state.", "r²SCAN can give a metal moments that are too large, or that the real one lacks, and can choose the wrong order."], "caution": "Some of these results are doubtful; see the notes after them.", "values": {"sites": {"La": {"Vzz_1e21_V_per_m2": 4.66, "asymmetry": 0.63, "isotope": "139La", "quadrupole_coupling_size_MHz": 23.2, "highest_NQR_line_MHz": 4.77}, "Ti": {"Vzz_1e21_V_per_m2": 0.73, "asymmetry": 0.0, "isotope": "49Ti", "quadrupole_coupling_size_MHz": 4.34, "highest_NQR_line_MHz": 0.929}, "Pt1": {"Vzz_1e21_V_per_m2": -0.3, "asymmetry": 0.0, "Vzz_axis": "along c"}, "Pt2": {"Vzz_1e21_V_per_m2": -1.8, "asymmetry": 0.0, "Vzz_axis": "along c"}, "Pt3": {"Vzz_1e21_V_per_m2": -18.4, "asymmetry": 0.73, "Vzz_axis": "at right angles to c"}, "Sn1": {"Vzz_1e21_V_per_m2": 4.19, "asymmetry": 0.0}, "Sn2": {"Vzz_1e21_V_per_m2": -2.49, "asymmetry": 0.17}}}, "structure": {"cell": {"a": 4.547, "c": 10.739}, "sites": [["La", "2g", 0, 0.5, 0.2553], ["Ti", "1a", 0, 0, 0], ["Pt", "1c", 0.5, 0.5, 0.5], ["Pt", "1d", 0, 0, 0.5], ["Pt", "2g", 0, 0.5, 0.8734], ["Sn", "1b", 0.5, 0.5, 0], ["Sn", "2g", 0, 0.5, 0.6301]], "relaxed_in": "r²SCAN", "starting_structure": "a calculated one from the Alexandria database"}, "ground_state": {"method": "r²SCAN", "program": "dft", "energy_above_hull_meV_per_atom": 82, "magnetic_order": "antiferromagnetic"}, "notes_on_the_results": {"notes": ["By Löwdin's projections in the DFT code, Pt1's d orbitals hold 9.10 electrons, and dxy + dx²−y² − (dxz + dyz)/2 − dz² is +0.02, with z along the axis of Vzz; Pt2's d orbitals hold 9.11 electrons, and dxy + dx²−y² − (dxz + dyz)/2 − dz² is +0.02, with z along the axis of Vzz; Pt3's d orbitals hold 9.00 electrons, and dxy + dx²−y² − (dxz + dyz)/2 − dz² is −0.07, with z along the axis of Vzz. These counts move charge from anions to cations, so they compare only between sites with like neighbours, and to about 0.03 electron. A positive imbalance makes Vzz more positive, but uneven p orbitals, which aren't counted, often outweigh it.", "The gradient at Pt1, Pt2 and Pt3 is what is left of large parts that cancel.", "At La, Ti, Sn1 and Sn2, a coarser mesh of k-points may change the gradient by up to a quarter, or by 0.04 × 10²¹ V/m² where it is small.", "We haven't compared a gradient at Pt1, Pt2 and Pt3 with measurement, so the known error doesn't cover it."]}, "run_times": {"this_property": ["r²SCAN single point with electric field gradients (20 atoms, 392 k-points, spin-polarised): 2.7 min on 16 vCPUs (Intel Xeon).", "r²SCAN single point with electric field gradients on a coarser k-mesh as a check (20 atoms, 256 k-points, spin-polarised): 2.3 min on 16 vCPUs (Intel Xeon).", "r²SCAN single point (20 atoms, 256 k-points, spin-polarised): 3.0 min on 16 vCPUs (Intel Xeon).", "Together these used 2.1 vCPU-hours."]}}